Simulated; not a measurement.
{"reaction": "Ca(acnac)2 → Ca(acnac) + acnac", "what": "Loss of acnac from bis(4-methylamino-3-penten-2-onato)calcium as a radical, in the gas", "ligands": {"acnac": "4-methylamino-3-penten-2-onato"}, "about": "Each species is calculated as one uncharged molecule in vacuum, in its lowest form found, whatever its form in a real solid, liquid or vapour. Molecules are chosen to fill series, and some have never been made.", "series": ["Loss of acnac from M(acnac)2 as a radical, in the gas", "Loss of X from CaX2 as a radical, in the gas"], "method": {"program": "The DFT code, in Gaussian basis sets, with all electrons and scalar relativity (X2C).", "structures": "Shapes, conformers and spins were searched with the learned potential OrbMol-v2. The lowest few of each spin were then relaxed in PBE0-D3(BJ), which also gave the harmonic vibrations. That used x2c-TZVPPall on C and H, and the energies' basis on other atoms.", "energies": "Single points on those structures, each with a search for lower electronic states, in x2c-TZVPPall (quadruple zeta from K on) with added diffuse functions, and with no counterpoise correction. Open shells are unrestricted, and so is a singlet where that lowers it. Each species has the spin that is lowest in ωB97M-V, which is the main method. ωB97M(2) is a double hybrid.", "CCSD(T)": "On restricted Hartree–Fock orbitals, in x2c-TZVPPall, plus MP2's change on going to x2c-QZVPPall with added diffuse functions. Hf to Hg instead have cc-pwCVTZ-PP and cc-pwCVQZ-PP, with core potentials. The valence is correlated, with any shells just under it, and the rest is frozen. It isn't extrapolated to a complete basis.", "thermal_terms": "An ideal gas at 1 bar, of rigid rotors with PBE0-D3(BJ)'s unscaled harmonic vibrations. The entropy of modes under about 100 cm⁻¹ is damped by Grimme's formula. Only one conformer counts, so entropies and free energies of floppy molecules are rough. All the methods share these terms, and the spin–orbit shift.", "charges_and_bond_orders": "Intrinsic charges and spin populations come from the DFT code's own form of intrinsic atomic orbitals, and bond orders are Wiberg–Mayer indices in similar orbitals.", "spin_orbit_coupling": "Only degenerate radicals' first-order lowering is counted, from their PBE0 orbitals, or for a free atom from the DFT code's built-in PBE atom."}, "check_against_measurements": "This reaction counts as unchecked, as the check had too few cases like it. On 36 measured main-group bond enthalpies (nearly all to H, halogens or alkyls, and none of them to Ga or In), ωB97M-V is off by a mean of 10 kJ/mol (3.1%), and passes the marks that were set beforehand.", "check_of_the_search": "Of 139 random reactions that were searched again, with 2.5 times the effort and other random starts, 0 of 263 species and 2 of 32 saddles came out over 4 kJ/mol lower. The largest fall in a barrier was 41 kJ/mol (13%). The reaction enthalpies moved by a mean of 0.1 kJ/mol (0.04%). That leaves out 1 whose repeat hadn't ended.", "products_less_reactants": {"enthalpy_at_298_K_kJ_per_mol": {"ωB97M-V": 474.2, "PBE0-D3(BJ)": 453.3, "r²SCAN-D4": 453.2, "ωB97M(2)": 462.4, "CCSD(T)": 470.7}, "agreement": "The 5 values agree on its sign. They span 21 kJ/mol, or 4% of ωB97M-V's.", "its_parts_kJ_per_mol": {"ωB97M-V electronic energy": 483.4, "spin–orbit shift": 0.0, "PBE0-D3(BJ) zero-point energy": -8.8, "heating to 298 K": -0.4}, "PBE0-D3(BJ)_entropy_at_298_K_J_per_mol_K": 200, "ωB97M-V_Gibbs_energy_at_1_bar_kJ_per_mol": {"298 K": 415, "500 K": 372, "700 K": 330}, "D3(BJ)_dispersion's_part_of_PBE0's_value_kJ_per_mol": 16.0}, "the_broken_bond_in_PBE0-D3(BJ)": {"ligand": "acnac", "binds": "by 2 of its 2 possible donor atoms", "distances_Å": {"Ca–N": 2.346, "Ca–O": 2.192}, "sum_of_those_bonds'_orders": 0.35, "ligand's_intrinsic_charge_e": -0.89, "ligand's_Bader_charge_e": -0.81, "electronic_energy_to_part_the_unrelaxed_fragments_kJ_per_mol": 515, "their_relaxation_afterwards_kJ_per_mol": {"the rest": -2, "the ligand": -51}}, "ceilings_on_the_rate": {"method": "A rough ceiling, as no path was searched: the equilibrium constant, times the rate at which the two products would rejoin if every collision of hard spheres 5 Å across did so, and at most kT/h. A barrier to rejoining, a change of spin or the need to line up makes the real rate lower, perhaps by powers of ten. It's the forward rate alone, in the high-pressure limit, so a small molecule at a reactor's pressure can be far slower, and a surface far faster. The rates aren't checked against measurements, and an error of 10 kJ/mol changes one 8-fold at 300 °C. The methods share their entropies, whose error can be tenfold too, and isn't in the spread.", "200 °C": {"log10_of_the_rate_per_s": {"ωB97M-V": -32.0, "PBE0-D3(BJ)": -29.7, "r²SCAN-D4": -29.7, "ωB97M(2)": -30.7, "CCSD(T)": -31.6}, "spread_across_methods_in_powers_of_ten": 2.3, "in_ωB97M-V": {"set_by": "the products' parting", "ΔH_kJ_per_mol": 472, "log10_of_the_prefactor_of_exp(−ΔH/RT)_per_s": 20.1}}, "300 °C": {"log10_of_the_rate_per_s": {"ωB97M-V": -22.9, "PBE0-D3(BJ)": -21.0, "r²SCAN-D4": -21.0, "ωB97M(2)": -21.8, "CCSD(T)": -22.6}, "spread_across_methods_in_powers_of_ten": 1.9, "in_ωB97M-V": {"set_by": "the products' parting", "ΔH_kJ_per_mol": 471, "log10_of_the_prefactor_of_exp(−ΔH/RT)_per_s": 20.0}}, "400 °C": {"log10_of_the_rate_per_s": {"ωB97M-V": -16.5, "PBE0-D3(BJ)": -14.8, "r²SCAN-D4": -14.8, "ωB97M(2)": -15.5, "CCSD(T)": -16.2}, "spread_across_methods_in_powers_of_ten": 1.6, "in_ωB97M-V": {"set_by": "the products' parting", "ΔH_kJ_per_mol": 470, "log10_of_the_prefactor_of_exp(−ΔH/RT)_per_s": 20.0}}}, "species": [{"species": "Ca(acnac)2", "name": "bis(4-methylamino-3-penten-2-onato)calcium", "formula": "C12H20CaN2O2", "spin": "singlet", "starts_relaxed": {"by the learned potential": 32, "by DFT, until clearly higher": 1}, "in_PBE0-D3(BJ)": {"bonds_to_the_centre": [{"ligand": "acnac", "count": 2, "binds": "by 2 of its 2 possible donor atoms", "distances_Å": {"Ca–N": 2.346, "Ca–O": 2.192}, "sum_of_those_bonds'_orders": 0.35, "ligand's_intrinsic_charge_e": -0.89}], "angles_degrees": {"N–Ca–N": [104], "N–Ca–O": [81, 127], "O–Ca–O": [138]}, "centre's_charge_e": {"intrinsic": 1.79, "Bader": 1.62}, "dipole_moment_D": 2.31, "highest_filled_level_eV": -5.66, "orbital_gap_eV": 4.86, "zero_point_energy_kJ_per_mol": 800.4, "entropy_at_298_K_J_per_mol_K": 633, "strongest_harmonic_infrared_bands_[cm⁻¹,km/mol]": [[1434, 274], [1461, 245], [1535, 538], [1567, 1103], [1640, 760]], "atoms_Å": "Ca 0.000 0.000 0.000; C -4.132 -0.790 2.120; C -3.006 -0.113 1.387; N -1.916 -0.782 1.105; C -1.826 -2.164 1.526; C -3.221 1.250 1.050; C -2.358 2.124 0.402; C -2.811 3.538 0.162; O -1.190 1.840 -0.016; H -4.972 -0.116 2.271; H -3.797 -1.149 3.096; H -4.483 -1.665 1.567; H -2.588 -2.802 1.062; H -1.916 -2.286 2.612; H -0.851 -2.570 1.242; H -4.178 1.658 1.343; H -2.106 4.225 0.635; H -2.785 3.744 -0.910; H -3.813 3.733 0.541; C 3.878 -1.418 2.268; C 2.856 -1.182 1.189; N 1.766 -0.508 1.458; C 1.574 -0.017 2.806; C 3.165 -1.736 -0.082; C 2.406 -1.699 -1.246; C 2.947 -2.371 -2.478; O 1.270 -1.142 -1.374; H 4.235 -0.469 2.676; H 3.438 -1.972 3.102; H 4.731 -1.978 1.894; H 2.343 0.702 3.113; H 0.611 0.496 2.874; H 1.559 -0.818 3.554; H 4.110 -2.257 -0.148; H 3.028 -1.634 -3.280; H 3.918 -2.835 -2.317; H 2.235 -3.128 -2.814"}}, {"species": "Ca(acnac)", "name": "(4-methylamino-3-penten-2-onato)calcium", "formula": "C6H10CaNO", "spin": "doublet", "⟨S²⟩_in_ωB97M-V": 0.75, "starts_relaxed": {"by the learned potential": 24, "by DFT, until clearly higher": 1}, "in_PBE0-D3(BJ)": {"bonds_to_the_centre": [{"ligand": "acnac", "count": 1, "binds": "by 2 of its 2 possible donor atoms", "distances_Å": {"Ca–N": 2.32, "Ca–O": 2.13}, "sum_of_those_bonds'_orders": 0.37, "ligand's_intrinsic_charge_e": -0.96}], "angles_degrees": {"N–Ca–O": [81]}, "centre's_charge_e": {"intrinsic": 0.96, "Bader": 0.84}, "centre's_intrinsic_spin_population": 0.93, "dipole_moment_D": 3.12, "highest_filled_level_eV": -3.34, "orbital_gap_eV": 2.22, "zero_point_energy_kJ_per_mol": 400.4, "entropy_at_298_K_J_per_mol_K": 429, "strongest_harmonic_infrared_bands_[cm⁻¹,km/mol]": [[1458, 104], [1476, 71], [1521, 102], [1572, 478], [1642, 377]], "atoms_Å": "Ca 0.000 0.000 0.000; C 4.655 0.171 0.529; C 3.267 0.420 0.010; N 2.243 -0.180 0.566; C 2.491 -1.075 1.677; C 3.166 1.319 -1.083; C 2.014 1.716 -1.740; C 2.113 2.682 -2.884; O 0.835 1.318 -1.450; H 5.396 0.736 -0.031; H 4.729 0.450 1.583; H 4.906 -0.890 0.466; H 2.952 -0.572 2.534; H 3.130 -1.923 1.405; H 1.542 -1.495 2.029; H 4.095 1.740 -1.440; H 3.137 2.987 -3.089; H 1.510 3.565 -2.660; H 1.685 2.224 -3.778"}}, {"species": "acnac", "name": "the neutral radical of the 4-methylamino-3-penten-2-onato ligand", "formula": "C6H10NO", "smiles": "C[N]C(C)=CC(C)=O", "spin": "doublet", "⟨S²⟩_in_ωB97M-V": 0.788}], "run_times": ["search over shapes, conformers and spins, with the learned potential OrbMol-v2, 3 runs (18 to 37 atoms): 53 to 356 s each on 4 vCPUs (AMD EPYC, Intel Xeon).", "PBE0-D3(BJ) relaxations and vibrations, in the DFT code (37 atoms): 568 s on 16 vCPUs (AMD EPYC).", "single points in four functionals, with PBE0's charges and bond orders, in the DFT code (37 atoms): 346 s on 16 vCPUs (AMD EPYC).", "PBE0-D3(BJ) relaxations and vibrations, in the DFT code, 2 runs (18 to 19 atoms): 93 to 341 s each on 8 vCPUs (AMD EPYC).", "single points in four functionals, with PBE0's charges and bond orders, in the DFT code, 2 runs (18 to 19 atoms): 47 to 424 s each on 8 vCPUs (AMD EPYC).", "CCSD(T) in a triple-zeta basis, and MP2 in a quadruple-zeta one, in the DFT code, 2 runs (19 to 37 atoms): 60 to 89 s each on one H200.", "CCSD(T) in a triple-zeta basis, and MP2 in a quadruple-zeta one, in the DFT code, in which at least one calculation stopped for want of memory (18 atoms): 170 s on 16 vCPUs (AMD EPYC).", "CCSD(T) in a triple-zeta basis, and MP2 in a quadruple-zeta one, in the DFT code (18 atoms): 730 s on 32 vCPUs (AMD EPYC).", "PBE0-D3(BJ) single points of the two unrelaxed fragments, in the DFT code (19 atoms): 20 s on 16 vCPUs (AMD EPYC)."]}